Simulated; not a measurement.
{"formula": "AuBrF6", "space_group": "P2_1", "property": "piezoelectric response", "method": {"name": "r²SCAN+rVV10, from the Berry phases and stresses of strained cells, the Born charges and the vibrations at Γ, at 0 K, with the response to a field in r²SCAN", "program": "dft", "known_error": "In our tests of r²SCAN on three crystals like wurtzite, d₃₃ was 2 to 20% from the measured one, and a soft crystal's coefficients, or those whose electrons' and atoms' parts largely cancel, can be much further off."}, "notes": ["The coefficients are the independent ones of one domain, in Voigt's notation, with x along a and y in the plane of a and b. e is for a held strain, and d for a free crystal. Both change sign in the inverted crystal.", "The values leave out spin–orbit coupling.", "The remaining notes are on the crystal's structure and ground state.", "In our tests on compounds of Rh, Ir, Pd, Pt or Au with oxygen or a halogen, the gap in r²SCAN+rVV10 was typically 30 to 50% narrower than HSE06's, which may itself be too wide."], "caution": "Some of these results are doubtful; see the notes after them.", "structure": {"cell": {"a": 5.158, "b": 5.658, "c": 8.436, "beta": 99.61}, "sites": [["Au", "2a", 0.2521, 0, 0.4056], ["Br", "2a", 0.0317, 0.9854, 0.8312], ["F", "2a", 0.1743, 0.8181, 0.2033], ["F", "2a", 0.1994, 0.7143, 0.871], ["F", "2a", 0.2069, 0.7257, 0.5302], ["F", "2a", 0.3013, 0.2798, 0.2745], ["F", "2a", 0.3076, 0.1446, 0.9267], ["F", "2a", 0.3293, 0.1866, 0.596]], "relaxed_in": "r²SCAN+rVV10", "starting_structure": "a calculated one from the Materials Project"}, "values": {"largest_longitudinal_e_C_per_m2": 0.1, "largest_longitudinal_d_pC_per_N": null, "largest_shear_d_pC_per_N": null, "size_of_hydrostatic_d_pC_per_N": null, "largest_longitudinal_g_mV_m_per_N": null, "largest_thickness_coupling_k2_percent": null, "largest_shear_thickness_coupling_k2_percent": null, "largest_clamped_film_e31f_C_per_m2": null, "largest_harvesting_figure_GPa": null, "e_C_per_m2": {"e14": -0.04, "e16": 0.11, "e21": 0.05, "e22": -0.05, "e23": 0.01, "e25": -0.04, "e34": 0.03, "e36": 0.02}, "d_pC_per_N": null, "elastic_constants_GPa": {"C11": 28.3, "C12": 11.7, "C13": 9.4, "C22": 31.2, "C23": 11.0, "C33": 33.3, "C44": 9.3, "C55": 7.7, "C66": 4.6, "C15": 4.2, "C25": 2.8, "C35": -2.8, "C46": 3.1}}, "ground_state": {"method": "r²SCAN+rVV10", "program": "dft", "energy_above_hull_meV_per_atom": 0, "magnetic_order": "none"}, "notes_on_the_results": {"notes": ["Strain coefficients, for a free crystal, as calculated but too unsure to count: d₁₄ = −15.3, d₁₆ = 33.4, d₂₁ = 4.1, d₂₂ = −2.2, d₂₃ = −0.7, d₂₅ = −7.5, d₃₄ = 1.8 and d₃₆ = 2.9 pC/N.", "The longitudinal e is largest in size along (x, y, z) = (−0.81, 0.53, 0.24), at +0.10 C/m². Of that, −0.01 comes from the electrons with the atoms held, and +0.11 from the atoms' shifts, to which the vibration at 485 cm⁻¹ (95% F, by kinetic energy) gives +0.06.", "The coupling k² of a plate's longitudinal thickness vibration is too unsure to count as a result, since a strain or a vibration is so soft that a small error in its stiffness would change it by more than a quarter. A shear thickness vibration's k² is too unsure to count as a result, since a small error in the forces would change it by more than a quarter.", "A clamped film's transverse coefficient e₃₁,f is too unsure to count as a result, since a small error in the forces would change it by more than a quarter.", "The strain coefficients d are too unsure to count one by one, since together they would change by more than a quarter with C₁₁, C₂₂, … C₆₆ each 1 GPa stiffer and the vibrations stiffer by their likely error. Most of that change comes from the vibrations, the lowest of which is at 40 cm⁻¹. So stiffened, the largest longitudinal d would be 7.7 pC/N, a plate's largest voltage coefficient g would be 205 mV m/N and the largest shear coefficient would be 16.7 pC/N. The hydrostatic coefficient is too unsure to count as a result, since a small error in the forces would change it by more than a quarter. For a field along the polar axis, in whichever sense gives the larger result, the least of the three principal strain coefficients is −2.8 pC/N.", "Those oversensitive figures came out as follows: the longitudinal k² 1.2%, the shear k² 10.0%, e₃₁,f 0.19 C/m², e₃₁,f²/ε 1.0 GPa, the largest longitudinal d 15.0 pC/N, a plate's largest g 370.2 mV m/N, the largest shear coefficient 34.6 pC/N and the hydrostatic coefficient 1.2 pC/N."]}, "run_times": {"this_property": ["r²SCAN+rVV10 finite-difference Γ-point phonons with their ground state (16 atoms, 72 k-points): 7.6 min on 16 vCPUs (Intel Xeon).", "r²SCAN DFPT permittivity and Born charges with their ground state (16 atoms, 72 k-points, further k-points of its own for the field's response): 23 s on 16 vCPUs (AMD EPYC).", "r²SCAN+rVV10 single point with Berry-phase polarisation, 5 runs (16 atoms, 75 k-points): 14 to 15 s each on 4 vCPUs (Intel Xeon), summing to 72 s.", "r²SCAN+rVV10 single point with Berry-phase polarisation, 4 runs (16 atoms, 75 k-points): 11 to 16 s each on 16 vCPUs (Intel Xeon), summing to 59 s.", "Together these used 2.5 vCPU-hours."]}}